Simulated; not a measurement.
{"formula": "Pd2Ge", "space_group": "P-62m", "property": "relaxed structure and ground state", "method": {"name": "LAK", "program": "VASP 6.6.1", "in_general": "The crystal is relaxed with density functional theory in VASP, a plane-wave PAW code, using LAK, a meta-GGA functional, with spin. DFT starts from a learned potential's guess (PET-MAD or PET-OMat) where that lies near the starting structure, and from the starting structure too where the guess goes far. A few collinear magnetic orders are tried wherever a moment survives, and the relaxation keeps the starting symmetry unless such an order lowers it. All this is at 0 K, for perfectly ordered crystals, without zero-point energy, spin–orbit coupling, a Hubbard U or long-range dispersion forces. VASP gives the energies, forces and stresses, and our own optimiser moves the atoms and the cell, with the stress corrected for the finite cutoff."}, "structure": {"cell": {"a": 6.795, "c": 3.601}, "sites": [["Pd", "3f", 0.3947, 0, 0], ["Pd", "3g", 0.7347, 0, 0.5], ["Ge", "1a", 0, 0, 0], ["Ge", "2d", "1/3", "2/3", 0.5]], "relaxed_in": "LAK", "starting_structure": "a calculated one from the Materials Project", "before_relaxation": {"space_group": "P-62m", "cell": {"a": 6.693, "c": 3.498}, "sites": [["Pd", "3f", 0.3936, 0, 0], ["Pd", "3g", 0.7334, 0, 0.5], ["Ge", "1a", 0, 0, 0], ["Ge", "2d", "1/3", "2/3", 0.5]]}}, "values": {"volume_Å3_per_atom": 16.0, "density_g_per_cm3": 9.88, "formation_energy_eV_per_atom": -0.442, "band_gap_eV": 0.0, "magnetic_order": "none"}, "notes_on_the_results": {"notes": ["Relaxed Pd₂Ge: space group P-62m, 9 atoms in the primitive cell, 16.00 Å³ per atom, 9.88 g/cm³", "Neighbours: Pd1 has 5 Ge (1 at 2.68 and 4 at 2.76 Å) and 6 Pd (2 at 2.93 and 4 at 2.97 Å). Pd2 has 4 Ge (2 at 2.53 and 2 at 2.55 Å) and 8 Pd (2 at 2.93, 4 at 2.97 and 2 at 3.12 Å). Ge1 has 9 Pd (6 at 2.55 and 3 at 2.68 Å) [tricapped trigonal prism]. Ge2 has 9 Pd (3 at 2.53 and 6 at 2.76 Å). The shortest Ge–Ge distance is 3.60 Å.", "Formation energy: −0.442 eV per atom, from fcc Pd (space group Fm-3m, ferromagnetic in LAK, unlike the real metal) and Ge (space group Fd-3m).", "Magnetism: no moments. No lower state came from starting with parallel spins.", "Band gap (LAK): none, so it is a metal. Its electrons could fill whole bands, but these overlap the next by at least 1.88 eV. The density of states at the Fermi level, averaged over about 0.1 eV, is 0.22 per eV per atom."]}, "run_times": {"this_calculation": ["VASP, LAK single point, 4 runs (9 atoms): from 2.5 min (225 k-points, light settings) to 5.6 min (225 k-points, spin-polarised, light settings) on 4 vCPUs (AMD EPYC), summing to 16 min.", "The learned potential PET-OMat, finite-difference Hessian to precondition DFT's relaxation, 2 runs (9 atoms): 8 to 15 s each on 4 vCPUs (AMD EPYC).", "VASP, LAK relaxation, 2 runs (9 atoms): 3.9 min (396 k-points, 3 steps) and 5.0 min (225 k-points, 5 steps) on 16 vCPUs.", "VASP, LAK single point with band energies (9 atoms, 396 k-points, bands at 98 k-points): 3.8 min on 16 vCPUs (AMD EPYC).", "Together these used 4.4 vCPU-hours."]}}